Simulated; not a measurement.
{"formula": "CsIn2PuCl6", "space_group": "C2", "property": "Bader charges", "method": {"name": "r²SCAN+U (U = 1 eV on Pu), with Bader's analysis of the density", "program": "our DFT code", "known_error": "In our tests on over 100 crystals, our DFT code's and VASP's mean charges of an element differed by 0.01 e in the median, and by about 0.3 e at most, in perchlorates, where our DFT code's match a calculation with all the electrons."}, "notes": ["A Bader charge is not an oxidation state: in a salt it's usually smaller, and in an alloy it also counts how the atoms share the space.", "Our own script averages the atoms' charges, and gives any maximum of the density on a bond between two like atoms of a non-metal or metalloid to those atoms.", "The values leave out spin–orbit coupling.", "The remaining notes are on the crystal's structure and ground state.", "An order of f orbitals can distort a crystal far more here than it really does.", "With spin–orbit coupling a gap in r²SCAN+U is usually too narrow, so it needn't be nearer the real one than the gap without.", "r²SCAN+U can choose the wrong magnetic order, or give one to a crystal that really has none."], "caution": "The crystal's structure or ground state is in some doubt; see the notes after the results.", "structure": {"cell": {"a": 12.734, "b": 7.685, "c": 8.627, "beta": 115.52}, "sites": [["Cs", "2a", 0, 0, 0], ["In", "4c", 0.2236, 0.9455, 0.6919], ["Pu", "2b", 0, 0.5214, 0.5], ["Cl", "4c", 0.0865, 0.2812, 0.3549], ["Cl", "4c", 0.0952, 0.7753, 0.3767], ["Cl", "4c", 0.1972, 0.5846, 0.7967]], "relaxed_in": "r²SCAN+U (U = 1 eV on Pu)", "starting_structure": "a calculated one from the Alexandria database"}, "values": {"mean_charges_e": {"Cs": 0.89, "In": 0.77, "Pu": 2.06, "Cl": -0.75}, "mean_basin_volumes_Å3": {"Cs": 39.9, "In": 37.4, "Pu": 20.7, "Cl": 35.2}}, "ground_state": {"method": "r²SCAN+U", "program": "our DFT code", "energy_above_hull_meV_per_atom": 40, "magnetic_order": "ferromagnetic", "kind_of_order_is_decided_in_this_method": false}, "notes_on_the_results": {"notes": ["The basins leave out 9% of the cell, where the density is under 0.001 electrons per bohr³.", "The remaining notes are on the crystal's structure and ground state.", "The crystal's relaxation moved far from the starting structure.", "The crystal's relaxation began in space group R3 with 10 atoms in the primitive cell, and didn't keep that symmetry.", "The ground state's moments on plutonium are the spins alone, without the orbital moments that spin–orbit coupling brings. The real moments on plutonium, and their order, may be quite different, or they may vanish.", "The magnetic order is undecided, since the lowest states are too close to rank with confidence. The spins lie 7.4 Å or more apart and hardly couple, so they would be paramagnetic at all but the lowest temperatures."]}, "run_times": {"this_property": ["Our DFT code, r²SCAN+U single point with Bader charges (10 atoms, 120 k-points, spin-polarised): 2.0 min on 16 vCPUs (Intel Xeon)."]}}